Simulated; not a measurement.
{"material": "Ti₃Cu₄ on AlAs(001)", "family": "metallic compounds on III–V and II–VI semiconductors", "design": {"semiconductor": "AlAs", "face": "(001)", "contact": "Ti3Cu4"}, "name": "Ti₃Cu₄ on AlAs(001)", "semiconductor": "AlAs", "semiconductor_face": "(001)", "contact": "Ti3Cu4", "contact_structure": "relaxed from COD 1525233", "contact_space_group": "I4/mmm", "spin": "none, so any magnetic order is left out", "terminating_element": null, "segregated_element": null, "method": "Periodic cells of alternating semiconductor and contact, each with two interfaces and its own orientation of the contact, which takes the strain. The learned potential PET-MAD chose each cell's endings and arrangement. Our DFT code then relaxed all but the semiconductor's middle in r²SCAN (PAW, 480 eV). A barrier joins r²SCAN's Fermi level to the bulk's HSE06 band edges through the electrostatic potential in that middle, with spin–orbit coupling in the valence edge. It and the interface energy are means of the cell's two interfaces. The interface energy is against the bulk semiconductor and the strained contact, whose strain energy is the learned potential's, at the chemical potentials given, which are in the middle of any range that is left free, and against the pure element for any added atoms. That with no reservoir has each cell at the potentials that favour it least, of those that the two crystals allow. A relaxation has settled once its forces are under 0.12 eV/Å and the next step promises under 0.03 eV, or once they are under 0.35 eV/Å and two steps have gained under 0.03 eV.", "check_against_measurements": {"summary": "This method failed its comparison with measurements on such contacts. Against 47 published barriers of cleanly laid contacts on III–V crystals, nearly all pure metals and two on an antimony-covered face, it was 0.30 eV off (root mean square), and 0.19 eV too low on average. The difference between two contacts on one crystal was 0.22 eV off, which is worse than the 0.17 eV of predicting none, though the difference between two semiconductors under one metal did beat that. These compounds, the ordered alloys and interface energies are unchecked. So these values are this method's, and aren't known to be a real contact's.", "properties": {}}, "notes": ["arsenic's chemical potential is against its layers as r²SCAN relaxed them, which lie much further apart than in grey arsenic", "every interface is clean and at 0 K; the search lets the outer 3 to 4 Å of each crystal mix, which for a reactive metal can take up most or all of the contact, as that may be only 11 Å thick", "the search is short and can miss the lowest arrangement, and the barriers have no image lowering or band bending", "the k-mesh is shifted to leave out the zone's centre, so states at a band's very edge aren't sampled; a negative barrier means that the Fermi level lies in the band, and its size is rough", "VASP supplied the band edges' small steps from the k-mesh to the true extrema, and the spin–orbit shift"], "caution": "Some of these results are doubtful; see the notes after them.", "electron_barrier_eV": 0.85, "hole_barrier_eV": 1.14, "hse06_band_gap_eV": 1.99, "interface_energy_J_per_m2": 0.17, "interface_energy_with_no_reservoir_J_per_m2": 0.91, "values_are": "means over the cells", "cells_without_a_result": 0, "barrier_standard_error_eV": 0.16, "barrier_standard_error_is": "from these cells' scatter", "chemical_potentials_against_the_elements_eV": {"Al": -0.63, "As": -0.63, "Ti": -0.16, "Cu": -0.12}, "cells": [{"contact_face": "(001)", "contact_strains_percent": [1.8, 1.8], "area_angstrom2": 80.6, "formula": "Al40As48Cu33Ti40", "electron_barrier_eV": 0.68, "hole_barrier_eV": 1.31, "interface_energy_J_per_m2": 0.11, "k_mesh": [4, 4, 1], "largest_force_eV_per_angstrom": 0.105, "relaxation_settled": true, "thickest_mixed_layer_angstrom": 0.6, "contact_atoms": 73, "contact_atoms_over_3.6_angstrom_from_the_semiconductors": 43, "structure_from_the_learned_potential": {"lattice_angstrom": [[4.014, 8.028, 0.0], [-8.028, 4.014, 0.0], [0.893, -1.121, 37.136]], "species": ["Cu", "Cu", "Cu", "Cu", "Cu", "Cu", "Cu", "Cu", "Ti", "Ti", "Ti", "Ti", "Ti", "Ti", "Ti", "Ti", "Ti", "Ti", "Ti", "Ti", "Ti", "Ti", "Ti", "Ti", "As", "As", "As", "As", "As", "As", "As", "Al", "Al", "Al", "Al", "Al", "As", "As", "As", "As", "As", "Al", "Al", "Al", "Al", "Al", "As", "As", "As", "As", "As", "Al", "Al", "Al", "Al", "Al", "As", "As", "As", "As", "As", "Al", "Al", "Al", "Al", "Al", "As", "As", "As", "As", "As", "Al", "Al", "Al", "Al", "Al", "As", "As", "As", "As", "As", "Al", "Al", "Al", "Al", "Al", "As", "As", "As", "As", "As", "Al", "Al", "Al", "Al", "Al", "As", "As", "As", "As", "As", "Al", "Al", "Al", "Al", "Al", "Cu", "As", "As", "As", "As", "As", "As", "Ti", "Ti", "Ti", "Ti", "Ti", "Ti", "Ti", "Ti", "Ti", "Ti", "Ti", "Ti", "Ti", "Ti", "Ti", "Ti", "Cu", "Cu", "Cu", "Cu", "Cu", "Cu", "Cu", "Cu", "Cu", "Cu", "Cu", "Cu", "Cu", "Cu", "Cu", "Cu", "Ti", "Ti", "Ti", "Ti", "Ti", "Ti", "Ti", "Ti", "Cu", "Cu", "Cu", "Cu", "Cu", "Cu", "Cu", "Cu"], "cartesian_positions_angstrom": [[-3.044, 3.065, -16.066], [-4.064, 6.068, -16.078], [-2.121, 10.048, -16.071], [-7.136, 5.04, -16.078], [1.932, 8.094, -16.047], [-1.068, 7.089, -16.033], [-5.104, 9.058, -16.044], [-0.048, 4.073, -16.034], [-5.097, 4.042, -14.797], [-0.073, 9.098, -14.673], [-6.086, 7.02, -14.666], [-2.069, 5.095, -14.656], [-1.085, 2.034, -14.636], [-4.107, 11.068, -14.647], [-3.084, 8.065, -14.638], [0.944, 6.099, -14.605], [-3.167, 3.096, -13.069], [-7.035, 4.956, -13.031], [-2.033, 10.15, -13.023], [-0.06, 4.054, -13.017], [-4.12, 5.967, -13.002], [-5.094, 9.067, -12.97], [1.923, 8.091, -12.933], [-1.062, 7.147, -12.901], [-1.01, 2.064, -11.968], [-3.118, 8.066, -11.97], [-2.074, 5.006, -11.953], [-6.123, 6.996, -11.937], [0.88, 6.051, -11.851], [-3.974, 11.055, -11.679], [-0.137, 9.354, -11.52], [-2.128, 9.976, -10.057], [2.369, 6.074, -9.919], [-2.324, 1.998, -9.911], [-2.77, 6.02, -9.775], [-5.331, 6.039, -9.736], [-6.014, 3.969, -8.589], [-2.035, 8.03, -8.534], [2.017, 8.042, -8.526], [-5.953, 8.085, -8.504], [-2.059, 3.995, -8.517], [-0.003, 4.023, -7.152], [-7.996, 4.051, -7.12], [-0.015, 7.996, -7.119], [-4.044, 3.964, -7.079], [-3.991, 8.06, -7.032], [-0.006, 9.99, -5.676], [-4.019, 6.003, -5.687], [-4.007, 10.083, -5.669], [0.012, 2.031, -5.706], [-0.008, 6.005, -5.701], [2.007, 6.021, -4.257], [-2.007, 2.007, -4.257], [-2.007, 6.021, -4.257], [-2.007, 10.034, -4.257], [-6.021, 6.021, -4.257], [2.007, 8.028, -2.838], [-2.007, 4.014, -2.838], [-2.007, 8.028, -2.838], [-6.021, 4.014, -2.838], [2.007, 4.014, -2.838], [-4.014, 8.028, -1.419], [4.014, 8.028, -1.419], [0.0, 4.014, -1.419], [0.0, 8.028, -1.419], [-4.014, 4.014, -1.419], [-4.014, 10.034, 0.0], [0.0, 2.007, 0.0], [0.0, 6.021, 0.0], [-4.014, 2.007, 0.0], [-4.014, 6.021, 0.0], [-2.007, 6.021, 1.419], [-2.007, 10.034, 1.419], [-6.021, 6.021, 1.419], [2.007, 6.021, 1.419], [-2.007, 2.007, 1.419], [-2.007, 8.028, 2.838], [-6.021, 4.014, 2.838], [2.007, 4.014, 2.838], [2.007, 8.028, 2.838], [-2.007, 4.014, 2.838], [0.0, 4.014, 4.257], [0.0, 8.028, 4.257], [-4.014, 4.014, 4.257], [-4.014, 8.028, 4.257], [0.0, 0.0, 4.257], [-0.008, 6.014, 5.678], [-3.959, 2.003, 5.7], [-4.023, 6.018, 5.697], [-3.988, 10.035, 5.671], [-0.055, 2.018, 5.704], [-1.96, 9.998, 7.055], [-6.069, 6.081, 7.061], [2.019, 6.035, 7.052], [-2.004, 6.033, 7.108], [-2.01, 1.999, 7.217], [-6.056, 4.022, 8.414], [-5.998, 8.076, 8.508], [-1.965, 8.033, 8.534], [1.937, 7.957, 8.586], [-1.992, 4.05, 8.653], [-3.995, 11.682, 9.799], [-4.134, 4.387, 9.841], [0.117, 4.784, 9.92], [-3.984, 8.019, 9.971], [-0.062, 7.414, 10.032], [-1.448, 3.473, 11.251], [-3.208, 9.999, 11.576], [-5.133, 5.991, 11.602], [-3.978, 2.744, 11.62], [-0.375, 1.151, 11.644], [-2.198, 6.889, 11.72], [1.896, 5.03, 11.79], [-0.173, 5.954, 12.682], [-6.185, 3.972, 12.716], [0.79, 3.015, 12.759], [-4.161, 7.979, 12.783], [-1.09, 8.883, 12.79], [-3.127, 4.858, 12.844], [2.731, 7.084, 12.859], [-2.255, 1.806, 13.085], [-3.188, 10.008, 14.404], [-5.178, 5.945, 14.404], [-2.174, 6.92, 14.455], [1.826, 4.987, 14.478], [-0.133, 0.965, 14.483], [-4.24, 2.925, 14.487], [-1.17, 3.924, 14.541], [0.764, 7.889, 14.638], [-4.177, 7.974, 15.836], [-6.198, 3.958, 15.856], [0.881, 2.982, 15.87], [-3.192, 4.92, 15.864], [-1.259, 8.955, 15.875], [2.87, 6.999, 15.886], [-0.211, 5.881, 15.923], [-2.202, 1.906, 15.911], [1.854, 4.995, 17.144], [-5.175, 5.954, 17.107], [-2.198, 6.929, 17.13], [-1.178, 3.894, 17.162], [-0.16, 0.982, 17.14], [-3.214, 9.978, 17.12], [-4.209, 2.912, 17.13], [0.791, 7.933, 17.194], [-0.187, 5.938, 18.514], [0.852, 2.959, 18.485], [-4.199, 7.953, 18.467], [-3.189, 4.924, 18.463], [-2.191, 1.927, 18.497], [2.83, 6.985, 18.497], [-6.208, 3.943, 18.453], [-1.216, 8.948, 18.473], [1.843, 4.962, 19.842], [-5.191, 5.924, 19.81], [-2.209, 6.937, 19.814], [-1.161, 3.941, 19.825], [-0.157, 0.96, 19.818], [-3.217, 9.95, 19.813], [-4.212, 2.926, 19.773], [0.806, 7.97, 19.834]]}, "structure_relaxed_in_r2scan": {"lattice_angstrom": [[4.014, 8.028, 0.0], [-8.028, 4.014, 0.0], [0.897, -1.099, 37.144]], "species": ["Cu", "Cu", "Cu", "Cu", "Cu", "Cu", "Cu", "Cu", "Ti", "Ti", "Ti", "Ti", "Ti", "Ti", "Ti", "Ti", "Ti", "Ti", "Ti", "Ti", "Ti", "Ti", "Ti", "Ti", "As", "As", "As", "As", "As", "As", "As", "Al", "Al", "Al", "Al", "Al", "As", "As", "As", "As", "As", "Al", "Al", "Al", "Al", "Al", "As", "As", "As", "As", "As", "Al", "Al", "Al", "Al", "Al", "As", "As", "As", "As", "As", "Al", "Al", "Al", "Al", "Al", "As", "As", "As", "As", "As", "Al", "Al", "Al", "Al", "Al", "As", "As", "As", "As", "As", "Al", "Al", "Al", "Al", "Al", "As", "As", "As", "As", "As", "Al", "Al", "Al", "Al", "Al", "As", "As", "As", "As", "As", "Al", "Al", "Al", "Al", "Al", "Cu", "As", "As", "As", "As", "As", "As", "Ti", "Ti", "Ti", "Ti", "Ti", "Ti", "Ti", "Ti", "Ti", "Ti", "Ti", "Ti", "Ti", "Ti", "Ti", "Ti", "Cu", "Cu", "Cu", "Cu", "Cu", "Cu", "Cu", "Cu", "Cu", "Cu", "Cu", "Cu", "Cu", "Cu", "Cu", "Cu", "Ti", "Ti", "Ti", "Ti", "Ti", "Ti", "Ti", "Ti", "Cu", "Cu", "Cu", "Cu", "Cu", "Cu", "Cu", "Cu"], "cartesian_positions_angstrom": [[-3.052, 3.032, -16.055], [-4.067, 6.053, -16.068], [-2.114, 10.033, -16.069], [-7.139, 5.029, -16.067], [1.942, 8.069, -16.044], [-1.071, 7.049, -16.035], [-5.096, 9.036, -16.034], [-0.056, 4.048, -16.024], [-5.105, 4.024, -14.778], [-0.077, 9.068, -14.688], [-6.089, 7.008, -14.666], [-2.074, 5.065, -14.66], [-1.092, 2.008, -14.642], [-4.096, 11.041, -14.637], [-3.067, 8.051, -14.631], [0.946, 6.082, -14.616], [-3.18, 3.063, -13.058], [-7.037, 4.936, -13.018], [-2.025, 10.13, -13.018], [-0.062, 4.033, -13.01], [-4.116, 5.954, -13.037], [-5.091, 9.041, -12.98], [1.916, 8.062, -12.938], [-1.059, 7.12, -12.889], [-1.007, 2.026, -11.938], [-3.12, 8.059, -11.93], [-2.101, 4.974, -11.942], [-6.111, 6.963, -11.932], [0.884, 6.04, -11.817], [-3.951, 11.036, -11.6], [-0.139, 9.368, -11.439], [-2.125, 9.981, -10.064], [2.334, 6.14, -9.906], [-2.294, 2.005, -9.901], [-2.764, 6.053, -9.831], [-5.333, 6.072, -9.754], [-6.016, 3.987, -8.596], [-2.037, 8.038, -8.53], [2.013, 8.07, -8.472], [-5.96, 8.117, -8.51], [-2.056, 4.022, -8.524], [-0.006, 4.033, -7.156], [-7.984, 4.057, -7.109], [-0.029, 8.014, -7.1], [-4.042, 3.977, -7.093], [-3.998, 8.067, -7.046], [-0.006, 10.012, -5.666], [-4.019, 6.012, -5.681], [-4.007, 10.083, -5.661], [0.014, 2.043, -5.694], [-0.009, 6.009, -5.689], [2.007, 6.021, -4.257], [-2.007, 2.007, -4.257], [-2.007, 6.021, -4.257], [-2.007, 10.034, -4.257], [-6.021, 6.021, -4.257], [2.007, 8.028, -2.838], [-2.007, 4.014, -2.838], [-2.007, 8.028, -2.838], [-6.021, 4.014, -2.838], [2.007, 4.014, -2.838], [-4.014, 8.028, -1.419], [4.014, 8.028, -1.419], [0.0, 4.014, -1.419], [0.0, 8.028, -1.419], [-4.014, 4.014, -1.419], [-4.014, 10.034, 0.0], [0.0, 2.007, 0.0], [0.0, 6.021, 0.0], [-4.014, 2.007, 0.0], [-4.014, 6.021, 0.0], [-2.007, 6.021, 1.419], [-2.007, 10.034, 1.419], [-6.021, 6.021, 1.419], [2.007, 6.021, 1.419], [-2.007, 2.007, 1.419], [-2.007, 8.028, 2.838], [-6.021, 4.014, 2.838], [2.007, 4.014, 2.838], [2.007, 8.028, 2.838], [-2.007, 4.014, 2.838], [0.0, 4.014, 4.257], [0.0, 8.028, 4.257], [-4.014, 4.014, 4.257], [-4.014, 8.028, 4.257], [0.0, 0.0, 4.257], [-0.012, 6.014, 5.672], [-3.97, 2.001, 5.684], [-4.017, 6.017, 5.689], [-4.001, 10.036, 5.66], [-0.061, 2.019, 5.685], [-1.975, 9.987, 7.051], [-6.072, 6.079, 7.049], [2.01, 6.026, 7.065], [-2.001, 6.042, 7.126], [-2.02, 1.991, 7.203], [-6.076, 4.02, 8.38], [-6.002, 8.059, 8.506], [-1.982, 8.037, 8.542], [1.938, 7.959, 8.578], [-2.03, 4.041, 8.628], [-3.997, 11.677, 9.8], [-4.174, 4.365, 9.825], [0.118, 4.806, 9.9], [-3.997, 8.008, 10.006], [-0.057, 7.41, 10.048], [-1.493, 3.478, 11.184], [-3.184, 9.991, 11.533], [-5.129, 5.999, 11.542], [-3.961, 2.748, 11.577], [-0.372, 1.161, 11.6], [-2.189, 6.86, 11.706], [1.907, 5.055, 11.763], [-0.161, 5.953, 12.749], [-6.172, 3.979, 12.711], [0.762, 3.037, 12.745], [-4.157, 7.977, 12.822], [-1.069, 8.869, 12.767], [-3.125, 4.853, 12.856], [2.745, 7.092, 12.847], [-2.235, 1.823, 13.068], [-3.167, 10.011, 14.414], [-5.193, 5.938, 14.434], [-2.156, 6.931, 14.435], [1.819, 4.976, 14.451], [-0.119, 0.961, 14.47], [-4.236, 2.925, 14.473], [-1.162, 3.938, 14.567], [0.777, 7.893, 14.642], [-4.177, 7.972, 15.823], [-6.197, 3.946, 15.86], [0.875, 2.971, 15.875], [-3.198, 4.929, 15.857], [-1.242, 8.959, 15.876], [2.879, 6.985, 15.874], [-0.197, 5.901, 15.928], [-2.19, 1.916, 15.902], [1.856, 4.985, 17.13], [-5.181, 5.943, 17.11], [-2.196, 6.933, 17.119], [-1.182, 3.91, 17.169], [-0.158, 0.972, 17.134], [-3.203, 9.969, 17.119], [-4.201, 2.924, 17.123], [0.807, 7.941, 17.194], [-0.183, 5.937, 18.518], [0.85, 2.957, 18.495], [-4.193, 7.95, 18.474], [-3.185, 4.93, 18.473], [-2.187, 1.928, 18.502], [2.84, 6.978, 18.495], [-6.206, 3.939, 18.472], [-1.206, 8.949, 18.478], [1.847, 4.966, 19.854], [-5.192, 5.929, 19.828], [-2.196, 6.944, 19.835], [-1.171, 3.927, 19.843], [-0.165, 0.959, 19.835], [-3.208, 9.951, 19.836], [-4.205, 2.925, 19.792], [0.811, 7.959, 19.845]]}}, {"contact_face": "(001)", "contact_strains_percent": [6.4, -6.5], "area_angstrom2": 96.7, "formula": "Al48As57Cu40Ti50", "electron_barrier_eV": 1.01, "hole_barrier_eV": 0.98, "interface_energy_J_per_m2": 0.23, "rough_electron_barriers_at_the_semiconductors_upper_and_lower_faces_from_the_field_in_its_middle_eV": [1.24, 0.78], "k_mesh": [4, 4, 1], "largest_force_eV_per_angstrom": 0.054, "relaxation_settled": true, "thickest_mixed_layer_angstrom": 1.5, "contact_atoms": 90, "contact_atoms_over_3.6_angstrom_from_the_semiconductors": 53, "structure_from_the_learned_potential": {"lattice_angstrom": [[4.014, 8.028, 0.0], [-8.028, 8.028, 0.0], [1.854, -2.579, 37.546]], "species": ["Cu", "Cu", "Cu", "Cu", "Cu", "Cu", "Cu", "Cu", "Cu", "Cu", "Ti", "Ti", "Ti", "Ti", "Ti", "Ti", "Ti", "Ti", "Ti", "Ti", "Ti", "Ti", "Ti", "Ti", "Ti", "Ti", "Ti", "Ti", "Ti", "Ti", "As", "As", "As", "As", "As", "As", "Ti", "As", "Al", "Al", "Al", "Al", "Al", "Al", "As", "As", "As", "As", "As", "As", "Al", "Al", "Al", "Al", "Al", "Al", "As", "As", "As", "As", "As", "As", "Al", "Al", "Al", "Al", "Al", "Al", "As", "As", "As", "As", "As", "As", "Al", "Al", "Al", "Al", "Al", "Al", "As", "As", "As", "As", "As", "As", "Al", "Al", "Al", "Al", "Al", "Al", "As", "As", "As", "As", "As", "As", "Al", "Al", "Al", "Al", "Al", "Al", "As", "As", "As", "As", "As", "As", "Al", "Al", "Al", "Al", "Al", "Al", "As", "As", "As", "As", "As", "As", "Al", "Al", "Al", "Al", "Al", "Al", "As", "As", "As", "As", "Ti", "As", "Ti", "As", "Ti", "Ti", "Ti", "Ti", "Ti", "Ti", "Ti", "As", "As", "Ti", "Ti", "Ti", "Ti", "Ti", "Ti", "Ti", "Ti", "Ti", "Ti", "Cu", "Cu", "Cu", "Cu", "Cu", "Cu", "Cu", "Cu", "Cu", "Cu", "Cu", "Cu", "Cu", "Cu", "Cu", "Cu", "Cu", "Cu", "Cu", "Cu", "Ti", "Ti", "Ti", "Ti", "Ti", "Ti", "Ti", "Ti", "Ti", "Ti", "Cu", "Cu", "Cu", "Cu", "Cu", "Cu", "Cu", "Cu", "Cu", "Cu"], "cartesian_positions_angstrom": [[-0.216, 1.17, -16.087], [-1.345, 3.86, -16.103], [-0.025, 11.128, -16.052], [-5.52, 9.855, -16.046], [-3.497, 13.833, -16.033], [1.798, 5.192, -16.05], [0.707, 7.809, -16.02], [-2.788, 10.422, -16.01], [-4.775, 6.462, -15.988], [-2.042, 7.126, -15.95], [0.649, 3.127, -14.754], [-1.713, 12.404, -14.732], [1.783, 9.964, -14.727], [-6.583, 7.851, -14.699], [-4.54, 11.802, -14.581], [2.692, 6.999, -14.549], [-3.812, 8.49, -14.535], [-0.992, 9.136, -14.502], [-2.932, 5.153, -14.484], [-0.192, 5.995, -14.446], [-3.383, 13.733, -13.051], [-0.407, 1.068, -13.027], [-4.911, 6.428, -13.002], [0.109, 11.138, -12.909], [-5.778, 9.938, -12.921], [-2.73, 10.467, -12.9], [1.716, 4.95, -12.802], [0.912, 8.108, -12.765], [-1.08, 3.831, -12.713], [-2.035, 7.216, -12.695], [-4.102, 8.469, -11.781], [3.036, 7.039, -11.722], [-4.402, 11.812, -11.739], [-3.242, 5.12, -11.653], [-0.909, 9.316, -11.57], [-0.115, 5.994, -11.425], [-6.584, 7.865, -11.075], [0.473, 2.347, -11.007], [-1.852, 12.803, -11.018], [2.042, 9.983, -10.332], [1.794, 6.112, -9.787], [-2.677, 9.866, -9.754], [-5.359, 10.15, -9.707], [-1.901, 5.87, -9.72], [-1.948, 11.988, -8.652], [-6.009, 7.929, -8.594], [-1.953, 3.789, -8.535], [1.928, 8.18, -8.552], [-2.066, 7.9, -8.416], [2.05, 4.124, -8.406], [0.006, 0.039, -7.178], [-3.997, 3.972, -7.169], [-3.916, 12.132, -7.111], [-4.093, 7.966, -7.058], [0.009, 3.974, -7.057], [-0.022, 8.062, -7.066], [0.005, 1.978, -5.672], [-0.002, 6.02, -5.692], [-0.012, 10.054, -5.671], [-4.027, 5.955, -5.68], [-4.01, 10.056, -5.723], [-3.996, 14.114, -5.691], [-2.007, 14.048, -4.257], [-6.021, 10.034, -4.257], [2.007, 6.021, -4.257], [-2.007, 2.007, -4.257], [-2.007, 6.021, -4.257], [-2.007, 10.034, -4.257], [-6.021, 8.028, -2.838], [2.007, 4.014, -2.838], [2.007, 8.028, -2.838], [-2.007, 4.014, -2.838], [-2.007, 8.028, -2.838], [-2.007, 12.041, -2.838], [-4.014, 4.014, -1.419], [-4.014, 8.028, -1.419], [-4.014, 12.041, -1.419], [0.0, 0.0, -1.419], [0.0, 4.014, -1.419], [0.0, 8.028, -1.419], [-4.014, 6.021, 0.0], [-4.014, 10.034, 0.0], [-4.014, 14.048, 0.0], [0.0, 2.007, 0.0], [0.0, 6.021, 0.0], [0.0, 10.034, 0.0], [2.007, 10.034, 1.419], [-2.007, 6.021, 1.419], [-2.007, 10.034, 1.419], [-6.021, 6.021, 1.419], [-6.021, 10.034, 1.419], [2.007, 6.021, 1.419], [-2.007, 4.014, 2.838], [-2.007, 8.028, 2.838], [-2.007, 12.041, 2.838], [-6.021, 8.028, 2.838], [2.007, 4.014, 2.838], [2.007, 8.028, 2.838], [0.0, 0.0, 4.257], [0.0, 4.014, 4.257], [0.0, 8.028, 4.257], [-4.014, 4.014, 4.257], [-4.014, 8.028, 4.257], [-4.014, 12.041, 4.257], [-0.015, 2.003, 5.649], [0.012, 6.034, 5.703], [0.031, 10.015, 5.675], [-4.073, 6.049, 5.691], [-4.003, 10.018, 5.666], [-3.982, 14.05, 5.701], [-6.044, 9.976, 7.042], [-2.049, 6.17, 7.062], [-1.981, 10.001, 7.074], [2.035, 9.996, 7.116], [2.05, 6.041, 7.125], [-2.027, 14.042, 7.221], [-2.11, 4.118, 8.325], [-5.969, 11.969, 8.452], [-1.998, 11.933, 8.541], [-6.074, 8.079, 8.606], [2.108, 8.003, 8.611], [-1.996, 8.099, 8.626], [-0.064, 4.141, 9.607], [-4.024, 11.253, 9.81], [0.083, 11.796, 9.946], [0.079, 8.306, 10.03], [-4.057, 8.401, 10.053], [-7.964, 8.092, 10.253], [-0.959, 2.337, 10.959], [-4.383, 6.085, 11.058], [0.401, 6.004, 11.108], [-3.562, 12.686, 11.828], [0.916, 10.098, 12.145], [-6.397, 11.166, 12.223], [-1.206, 12.068, 12.457], [-1.687, 9.492, 12.426], [-4.169, 10.25, 12.532], [-6.42, 6.678, 12.815], [-0.469, 4.336, 12.92], [2.401, 5.574, 12.89], [-0.45, 7.407, 12.963], [0.256, 1.178, 12.994], [-3.477, 7.314, 13.009], [-2.976, 4.073, 13.679], [1.858, 8.264, 13.664], [-3.45, 12.463, 14.528], [1.556, 3.284, 14.764], [-5.421, 8.541, 14.692], [-0.049, 9.862, 14.786], [-2.653, 9.297, 14.842], [-4.834, 5.45, 14.89], [-1.326, 2.431, 14.926], [-4.234, 15.193, 14.916], [-1.899, 5.997, 14.937], [0.832, 6.254, 15.02], [-4.344, 10.704, 16.206], [0.528, 1.2, 16.229], [-1.661, 11.347, 16.221], [-5.385, 13.125, 16.267], [-0.318, 4.382, 16.313], [-3.637, 7.337, 16.264], [-0.873, 7.873, 16.302], [-3.033, 3.891, 16.308], [1.733, 8.432, 16.328], [-2.297, 14.803, 16.376], [0.038, 9.902, 17.469], [-1.941, 5.874, 17.531], [-4.64, 5.314, 17.521], [-2.611, 9.317, 17.475], [-5.335, 8.753, 17.455], [3.526, 7.194, 17.522], [-3.285, 12.741, 17.408], [1.53, 3.194, 17.472], [-1.291, 2.446, 17.523], [0.784, 6.406, 17.564], [-2.96, 3.874, 18.888], [-0.939, 7.876, 18.896], [-3.635, 7.301, 18.88], [-1.644, 11.311, 18.862], [-4.378, 10.61, 18.857], [0.561, 1.292, 18.855], [-2.388, 14.608, 18.897], [2.614, 5.262, 18.899], [-0.226, 4.482, 18.943], [1.752, 8.509, 18.886], [0.054, 9.892, 20.238], [-1.944, 5.862, 20.302], [-4.634, 5.264, 20.246], [-2.634, 9.285, 20.275], [-5.371, 8.68, 20.206], [3.539, 7.22, 20.22], [-3.344, 12.66, 20.292], [1.555, 3.217, 20.308], [-1.263, 2.523, 20.292], [0.802, 6.504, 20.307]]}, "structure_relaxed_in_r2scan": {"lattice_angstrom": [[4.014, 8.028, 0.0], [-8.028, 8.028, 0.0], [1.875, -2.611, 37.525]], "species": ["Cu", "Cu", "Cu", "Cu", "Cu", "Cu", "Cu", "Cu", "Cu", "Cu", "Ti", "Ti", "Ti", "Ti", "Ti", "Ti", "Ti", "Ti", "Ti", "Ti", "Ti", "Ti", "Ti", "Ti", "Ti", "Ti", "Ti", "Ti", "Ti", "Ti", "As", "As", "As", "As", "As", "As", "Ti", "As", "Al", "Al", "Al", "Al", "Al", "Al", "As", "As", "As", "As", "As", "As", "Al", "Al", "Al", "Al", "Al", "Al", "As", "As", "As", "As", "As", "As", "Al", "Al", "Al", "Al", "Al", "Al", "As", "As", "As", "As", "As", "As", "Al", "Al", "Al", "Al", "Al", "Al", "As", "As", "As", "As", "As", "As", "Al", "Al", "Al", "Al", "Al", "Al", "As", "As", "As", "As", "As", "As", "Al", "Al", "Al", "Al", "Al", "Al", "As", "As", "As", "As", "As", "As", "Al", "Al", "Al", "Al", "Al", "Al", "As", "As", "As", "As", "As", "As", "Al", "Al", "Al", "Al", "Al", "Al", "As", "As", "As", "As", "Ti", "As", "Ti", "As", "Ti", "Ti", "Ti", "Ti", "Ti", "Ti", "Ti", "As", "As", "Ti", "Ti", "Ti", "Ti", "Ti", "Ti", "Ti", "Ti", "Ti", "Ti", "Cu", "Cu", "Cu", "Cu", "Cu", "Cu", "Cu", "Cu", "Cu", "Cu", "Cu", "Cu", "Cu", "Cu", "Cu", "Cu", "Cu", "Cu", "Cu", "Cu", "Ti", "Ti", "Ti", "Ti", "Ti", "Ti", "Ti", "Ti", "Ti", "Ti", "Cu", "Cu", "Cu", "Cu", "Cu", "Cu", "Cu", "Cu", "Cu", "Cu"], "cartesian_positions_angstrom": [[-0.261, 1.123, -16.03], [-1.338, 3.96, -16.09], [-0.068, 11.15, -16.049], [-5.56, 9.847, -16.008], [-3.54, 13.86, -15.991], [1.743, 5.182, -16.019], [0.711, 7.881, -15.995], [-2.825, 10.445, -16.006], [-4.801, 6.486, -15.976], [-2.061, 7.148, -15.952], [0.586, 3.128, -14.702], [-1.745, 12.442, -14.735], [1.755, 10.042, -14.722], [-6.619, 7.835, -14.589], [-4.589, 11.817, -14.569], [2.642, 6.997, -14.479], [-3.83, 8.489, -14.562], [-1.01, 9.178, -14.498], [-2.942, 5.184, -14.471], [-0.213, 6.056, -14.404], [-3.377, 13.713, -12.962], [-0.485, 1.118, -13.015], [-4.924, 6.37, -13.001], [0.053, 11.212, -12.912], [-5.775, 9.967, -12.956], [-2.77, 10.506, -12.957], [1.672, 4.922, -12.746], [0.884, 8.192, -12.731], [-1.124, 3.873, -12.681], [-2.072, 7.263, -12.692], [-4.123, 8.457, -11.82], [3.006, 7.063, -11.702], [-4.413, 11.809, -11.694], [-3.296, 5.153, -11.553], [-0.967, 9.399, -11.542], [-0.139, 6.063, -11.42], [-6.658, 8.023, -11.193], [0.474, 2.476, -11.036], [-1.863, 13.473, -10.505], [2.1, 9.982, -10.32], [1.78, 6.111, -9.791], [-2.649, 9.859, -9.706], [-5.269, 10.123, -9.796], [-1.888, 5.866, -9.701], [-1.934, 11.956, -8.576], [-6.003, 7.802, -8.697], [-1.939, 3.782, -8.514], [1.94, 8.174, -8.541], [-2.026, 7.892, -8.397], [2.063, 4.085, -8.447], [0.017, -0.006, -7.202], [-3.97, 3.973, -7.132], [-3.93, 12.114, -7.095], [-4.082, 7.946, -7.097], [0.038, 3.956, -7.064], [0.001, 8.045, -7.04], [0.021, 1.95, -5.685], [0.005, 5.999, -5.681], [-0.008, 10.045, -5.654], [-4.023, 5.965, -5.673], [-4.02, 10.03, -5.731], [-3.998, 14.098, -5.68], [-2.007, 14.048, -4.257], [-6.021, 10.034, -4.257], [2.007, 6.021, -4.257], [-2.007, 2.007, -4.257], [-2.007, 6.021, -4.257], [-2.007, 10.034, -4.257], [-6.021, 8.028, -2.838], [2.007, 4.014, -2.838], [2.007, 8.028, -2.838], [-2.007, 4.014, -2.838], [-2.007, 8.028, -2.838], [-2.007, 12.041, -2.838], [-4.014, 4.014, -1.419], [-4.014, 8.028, -1.419], [-4.014, 12.041, -1.419], [0.0, 0.0, -1.419], [0.0, 4.014, -1.419], [0.0, 8.028, -1.419], [-4.014, 6.021, 0.0], [-4.014, 10.034, 0.0], [-4.014, 14.048, 0.0], [0.0, 2.007, 0.0], [0.0, 6.021, 0.0], [0.0, 10.034, 0.0], [2.007, 10.034, 1.419], [-2.007, 6.021, 1.419], [-2.007, 10.034, 1.419], [-6.021, 6.021, 1.419], [-6.021, 10.034, 1.419], [2.007, 6.021, 1.419], [-2.007, 4.014, 2.838], [-2.007, 8.028, 2.838], [-2.007, 12.041, 2.838], [-6.021, 8.028, 2.838], [2.007, 4.014, 2.838], [2.007, 8.028, 2.838], [0.0, 0.0, 4.257], [0.0, 4.014, 4.257], [0.0, 8.028, 4.257], [-4.014, 4.014, 4.257], [-4.014, 8.028, 4.257], [-4.014, 12.041, 4.257], [-0.021, 2.004, 5.648], [0.018, 6.036, 5.707], [0.028, 10.012, 5.666], [-4.058, 6.048, 5.687], [-4.007, 10.022, 5.658], [-3.983, 14.053, 5.69], [-6.047, 9.994, 7.034], [-2.04, 6.163, 7.075], [-1.983, 9.996, 7.065], [2.029, 9.983, 7.118], [2.059, 6.059, 7.126], [-2.017, 14.045, 7.196], [-2.127, 4.099, 8.328], [-5.946, 11.994, 8.447], [-2.001, 11.939, 8.523], [-6.037, 8.086, 8.578], [2.126, 8.008, 8.647], [-1.977, 8.101, 8.63], [-0.055, 4.114, 9.566], [-4.016, 11.271, 9.816], [0.064, 11.762, 9.951], [0.086, 8.343, 10.065], [-4.041, 8.419, 10.046], [-7.898, 8.09, 10.257], [-0.85, 2.328, 10.956], [-4.466, 6.081, 11.024], [0.13, 6.01, 11.056], [-3.612, 12.67, 11.832], [0.987, 10.113, 12.148], [-6.406, 11.177, 12.194], [-1.228, 12.012, 12.451], [-1.688, 9.496, 12.411], [-4.166, 10.182, 12.519], [-6.45, 6.688, 12.737], [-0.47, 4.367, 12.924], [2.358, 5.602, 12.88], [-0.447, 7.428, 12.968], [0.281, 1.176, 13.038], [-3.48, 7.26, 12.976], [-2.983, 4.136, 13.622], [1.871, 8.274, 13.632], [-3.456, 12.43, 14.499], [1.58, 3.276, 14.739], [-5.447, 8.479, 14.666], [-0.053, 9.902, 14.728], [-2.649, 9.223, 14.81], [-4.84, 5.434, 14.845], [-1.364, 2.442, 14.913], [-4.232, 15.197, 14.894], [-1.878, 5.999, 14.928], [0.867, 6.305, 14.976], [-4.355, 10.644, 16.178], [0.527, 1.235, 16.197], [-1.681, 11.32, 16.196], [-5.378, 13.134, 16.24], [-0.3, 4.382, 16.265], [-3.644, 7.304, 16.257], [-0.865, 7.894, 16.258], [-3.034, 3.921, 16.276], [1.731, 8.448, 16.302], [-2.32, 14.742, 16.357], [0.042, 9.922, 17.446], [-1.934, 5.861, 17.523], [-4.651, 5.286, 17.508], [-2.617, 9.29, 17.469], [-5.363, 8.7, 17.442], [3.53, 7.216, 17.497], [-3.311, 12.704, 17.394], [1.544, 3.202, 17.456], [-1.29, 2.459, 17.512], [0.783, 6.406, 17.539], [-2.971, 3.869, 18.88], [-0.941, 7.874, 18.877], [-3.638, 7.278, 18.879], [-1.667, 11.3, 18.866], [-4.39, 10.576, 18.843], [0.569, 1.3, 18.846], [-2.393, 14.572, 18.903], [2.636, 5.272, 18.886], [-0.227, 4.472, 18.923], [1.738, 8.509, 18.871], [0.033, 9.9, 20.212], [-1.947, 5.85, 20.272], [-4.646, 5.242, 20.267], [-2.645, 9.272, 20.271], [-5.395, 8.63, 20.221], [3.564, 7.254, 20.215], [-3.367, 12.622, 20.301], [1.577, 3.258, 20.293], [-1.274, 2.512, 20.278], [0.796, 6.489, 20.283]]}}], "notes_on_the_results": {"notes": ["in cells 1 and 2 the two interfaces together are rich in the semiconductor's anions, as the search could choose among a face's endings and add atoms; a real contact with fewer to draw on could have another barrier", "the search could add or remove atoms at the chemical potentials given, as if from a reservoir, and the interface energy includes what that gained; had the two crystals been their only source, with pure elements left over, the same cells would give 0.91 J/m², or less if those elements reacted in turn"]}, "run_times": ["structure search with the learned potential PET-MAD, 3 runs (161 to 195 atoms): 879 to 1,305 s each on 16 vCPUs (AMD EPYC).", "r²SCAN relaxation in our DFT code, 2 runs (161 to 195 atoms): 200 to 574 s each on 16 vCPUs (AMD EPYC).", "r²SCAN single point in our DFT code (161 atoms): 784 s on 60 vCPUs (Intel Xeon).", "r²SCAN single point in our DFT code (195 atoms): 204 s on 60 vCPUs (AMD EPYC)."]}